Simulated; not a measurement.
{"formula": "Ba3SbN", "space_group": "P6_3/mmc", "property": "point defect", "of": {"defect": "O on Sb's site"}, "method": {"name": "HSE06 supercell at one k-point, with the atoms held where r²SCAN+rVV10 left them after a search in PBEsol, and corrected for its size", "program": "VASP 6.6.1, with our DFT code for the band gap and the permittivities, and pydefect 0.10.1 for the correction"}, "notes": ["Charges from +1 to −1 were calculated, in a supercell of 50 atoms whose images lie 10.0 Å apart. There, at one mean-value k-point, away from Γ, VASP relaxed twelve defect structures with PBEsol, and then, with r²SCAN+rVV10, the best at each charge that the defect held. A relaxation stops, often at its first step in the second functional, once it is predicted to gain under 4 meV more in the first or 8 meV in the second, and that gain is counted. One that runs out of steps may have up to 50 meV left. The size correction (after Kumagai and Oba) uses a static permittivity of 25 to 49 by axis.", "The remaining notes are on the crystal's structure and ground state.", "Without spin–orbit coupling, a narrow gap in r²SCAN+rVV10 of a compound of Sb, Te, Hg or Tl can be too wide as well as too narrow."], "caution": "Some of these results are doubtful; see the notes after them.", "structure": {"cell": {"a": 7.529, "c": 6.627}, "sites": [["Ba", "6h", 0.8396, 0.6792, 0.25], ["Sb", "2c", "1/3", "2/3", 0.25], ["N", "2a", 0, 0, 0]], "relaxed_in": "r²SCAN+rVV10", "starting_structure": "a calculated one from the Materials Project"}, "values": {"host_band_gap_eV": 1.43, "stable_charges": [1, 0, -1], "transition_levels": [{"charges": "+1/0", "above_valence_band_eV": 0.74, "below_conduction_band_eV": 0.69}, {"charges": "0/-1", "above_valence_band_eV": 1.34, "below_conduction_band_eV": 0.09}]}, "ground_state": {"method": "r²SCAN+rVV10", "program": "our DFT code", "energy_above_hull_meV_per_atom": 0, "magnetic_order": "none"}, "notes_on_the_results": {"notes": ["VASP then ran HSE06 on three of the defect's structures and on the perfect cell, with the atoms held. Those are the states that were stable in r²SCAN or might become so, and the hybrid hasn't tested any other charge. The valence-band top is the perfect cell's highest level, moved by r²SCAN's step from its k-point to the true top, and the gap of 1.4 eV is HSE06's by our DFT code. These values leave out spin–orbit coupling, which narrows the ground state's gap by 0.09 eV.", "As the Fermi level rises through the gap, the defect's charge goes from +1 to 0, then −1. (+1/0) lies 0.74 eV above the valence-band top and 0.69 eV below the conduction-band bottom. (0/−1) lies 1.34 eV above the valence-band top and 0.09 eV below the conduction-band bottom.", "Counting from the valence-band top, the study from r²SCAN+rVV10's energies, in the same gap, has (+1/0) at 0.67 eV.", "At a charge of +1, it has 4 Ba at 2.66 to 2.80 Å, where Sb had 12 Ba at 3.77 to 4.01 Å (of which 8 Ba are now 4.22 to 5.79 Å away), and lies 1.7 Å off the site. At a charge of 0, with one unpaired electron and 60% of the atoms' spin on four Ba and one O, it has 5 Ba at 2.52 to 3.89 Å, where Sb had 12 Ba at 3.77 to 4.01 Å (of which 7 Ba are now 4.21 to 5.68 Å away), and lies 1.8 Å off the site, and 2 Ba atoms have moved 0.7 to 0.8 Å towards the defect's site. At a charge of −1, it has 5 Ba at 2.47 to 3.96 Å, where Sb had 12 Ba at 3.77 to 4.01 Å (of which 7 Ba are now 4.22 to 5.73 Å away), and lies 2.0 Å off the site, and 2 Ba atoms have moved 0.7 to 0.8 Å towards the defect's site.", "At a charge of −1 the extra electrons spread widely from each of the search's usual starting structures that settled in PBEsol, whose conduction band lies too low. So four distorted starting structures were relaxed again at a k-point where that band lies 0.32 eV higher. The lowest structure that kept those electrons localised gave no such state back at the usual k-point, with its atoms held. A DX centre isn't ruled out.", "At a charge of −1 it has moved so far that it is really an interstitial beside a vacancy. Only the nearest neighbours are listed, so longer bonds may be left out.", "The level (0/−1) lies so near the conduction-band bottom that the charge −1 may not be stable.", "The remaining notes are on the crystal's structure and ground state.", "Learned potentials relaxed some other structures of this formula and put them higher, and DFT didn't calculate them, so one may still be lower."], "on_the_method": {"known_error": "Twenty donors' levels were 0.13 eV from measured ones on average, but the eight deeper than 0.1 eV were 0.3 off and the worst 1.2."}}, "run_times": {"this_property": ["Our DFT code, r²SCAN single point, 2 runs (10 atoms): 8 s (36 k-points) and 11 s (150 k-points) on 4 vCPUs.", "Our DFT code, r²SCAN single point with band energies, 2 runs (10 atoms, 36 k-points): 10 s (bands at 3 k-points) and 16 s (bands at 40 k-points) on 4 vCPUs (AMD EPYC).", "Our DFT code, HSE06 single point with band energies (10 atoms, 4×4×4 k-mesh, bands at 2 k-points): 89 s on 16 vCPUs (AMD EPYC).", "Our DFT code, r²SCAN single point with band energies (10 atoms, 80 k-points, bands at 4 k-points): 9 s on 4 vCPUs (AMD EPYC).", "Our DFT code, r²SCAN DFPT Γ-point phonons, permittivity and Born charges with their ground state (10 atoms, 80 k-points, 252-point k-mesh for the density and further k-points of its own for the field's response): 62 s on 16 vCPUs (AMD EPYC).", "pydefect, finite-size charge corrections, 13 runs: 2 to 3 s each on 4 vCPUs, summing to 29 s.", "Its runs, timed or not, include those on the perfect crystal, and the semilocal search for the defect's structures."]}}